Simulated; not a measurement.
{"formula": "CdBeTe2", "space_group": "I-42d", "property": "band gap", "method": {"name": "HSE06, without phonons or spin–orbit coupling, but for the values that name the coupling", "program": "dft", "known_error": "In our tests on 150 semiconductors to which it gave 1 to 4 eV, HSE06 missed the measured gap by 0.3 eV on average, and was up to about 1 eV too narrow in ionic ones."}, "notes": ["The change that spin–orbit coupling makes to the gap is from HSE06 made self-consistent with it.", "In our tests on 16 gaps under 4 eV, HSE06 with the coupling was 0.2 eV narrower than measured on average, and it can be 1 eV narrower in an ionic crystal."], "values": {"band_gap_eV": 2.73, "gap_type": "direct", "valence_top_at": "Γ", "conduction_bottom_at": "Γ", "least_direct_gap_eV": 2.73, "band_gap_with_spin_orbit_eV": 2.44, "least_direct_gap_with_spin_orbit_eV": 2.44}, "structure": {"cell": {"a": 6.14, "c": 11.779}, "sites": [["Cd", "4a", 0, 0, 0], ["Be", "4b", 0, 0, 0.5], ["Te", "8d", 0.3003, 0.25, 0.125]], "relaxed_in": "r²SCAN+rVV10", "starting_structure": "a calculated one from the Alexandria database"}, "ground_state": {"method": "r²SCAN+rVV10", "program": "dft", "energy_above_hull_meV_per_atom": 18, "band_gap_eV": 2.31, "band_gap_with_spin_orbit_eV": 2.05, "magnetic_order": "none"}, "run_times": {"this_property": ["HSE06 single point with band energies, 2 runs (8 atoms): 11 s (16 k-points, bands at 1 k-point) and 87 s (75 k-points, bands at 3 k-points) on 16 vCPUs.", "HSE06+SOC single point with band energies (8 atoms, 16 k-points, bands at 1 k-point): 46 s on 16 vCPUs (AMD EPYC).", "Together these used 38 vCPU-minutes."]}}